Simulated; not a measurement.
{"formula": "NaBH4", "space_group": "P4_2/nmc", "property": "relaxed structure and formation energy", "method": {"name": "r²SCAN", "program": "dft", "known_error": "On compounds other than oxides and halides in our tests, it missed measured formation enthalpies by 0.06 eV per atom and volumes by 1.6% on average. Its competing phases and elements may have used any of our builds. Put on one zero, their energies agreed within 0.13 meV per atom in nine of ten, but about one magnetic run in fifty ended in another state."}, "notes": ["A learned potential took the relaxation's first steps, and DFT finished it. No distortion of lower symmetry was looked for, except any that an order of spins or orbitals brings, so the crystal may be unstable against one.", "The hull is built from a list of measured and predicted phases of these elements, in the same method. Most of those were relaxed by a learned potential and then loosely by DFT, which in a few left the potential's cell as it was.", "The formation energy leaves out zero-point energy, which matters with so much hydrogen.", "The formation energy is relative to bcc Na, α-rhombohedral B and H₂ molecules.", "The gap in r²SCAN is typically 20 to 30% too narrow, by our tests."], "caution": "Some of these results are doubtful; see the notes after them.", "values": {"formation_energy_eV_per_atom": -0.383, "energy_above_hull_meV_per_atom": 0, "cohesive_energy_eV_per_atom": 3.15, "band_gap_eV": 6.84, "gap_is_direct": false, "least_direct_gap_eV": 6.89, "density_g_per_cm3": 1.17, "volume_Å3_per_atom": 8.92, "magnetic_order": "none", "dimensions_of_bonding": 3, "is_polar": false, "nearest_neighbours_Å": {"B–H": 1.22, "Na–H": 2.42}, "neighbours": {"Na": "12 H (4 at 2.42 and 8 at 2.53 Å)", "B": "4 H at 1.22 Å", "H": "1 B at 1.22 Å and 3 Na (1 at 2.42 and 2 at 2.53 Å)"}, "lowest_mixture_of_other_formulas": [{"formula": "NaBH3", "space_group": "P-1", "share_of_atoms": 0.833, "formation_energy_eV_per_atom": -0.36, "structure_is_from": "Alexandria"}, {"formula": "H2", "share_of_atoms": 0.167}], "energy_above_that_mixture_meV_per_atom": -84}, "measured": ["Measured on NaBH4 (Fm-3m): density 1.07 g/cm³.", "Measured on NaBH4 (cubic, Fm-3m): density 1.074 g/cm³ (293 K).", "Measured on NaBH4 (Fm-3m): formation enthalpy -183 kJ/mol (298 K).", "Measured on NaBH4 (Fm-3m): formation enthalpy -43.82 kcal/mol (298 K).", "Measured on NaBH4 (Fm-3m): formation enthalpy -188.6 kJ/mol (298 K)."], "structure": {"origin_choice": 2, "cell": {"a": 4.294, "c": 5.803}, "sites": [["Na", "2a", 0.75, 0.25, 0.75], ["B", "2b", 0.75, 0.25, 0.25], ["H", "8g", 0.25, 0.5175, 0.6295]], "relaxed_in": "r²SCAN", "before_relaxation": {"source": "a calculated one from the Materials Project", "space_group": "P-42_1c", "cell": {"a": 4.319, "c": 5.757}, "sites": [["Na", "2a", 0, 0, 0], ["B", "2b", 0, 0, 0.5], ["H", "8e", 0.019, 0.2305, 0.3784]]}}, "notes_on_the_results": {"notes": ["The crystal's relaxation began in space group P-42_1c with 12 atoms in the primitive cell, and ended within 0.03 Å of the higher symmetry of space group P4_2/nmc.", "Through its 12 H, Na shares edges with 12 Na and 6 B. Through its 4 H, B shares edges with 6 Na.", "Another structure of this formula, one from the Materials Project in space group Pnma, lies 2 meV per atom above the crystal, which counts as a tie, and has nearly the same volume.", "The relaxed crystal is itself among the listed phases, one from the Materials Project, and the Materials Project or the COD lists a sample in that entry's space group, which needn't be the relaxed crystal's.", "No moments survive from a start with parallel spins.", "The band gap is indirect, from Γ to a point near k = (0, 0, 0.21). At their nearest, the two edges' k-points lie 0.23 Å⁻¹ apart. The least direct gap lies at a point near k = (0, 0, 0.17). Here k is in the reciprocal axes of the conventional cell."]}, "run_times": {"relaxation_and_ground_state": ["The learned potential PET-MAD, first guess at the structure, which DFT may not use (12 atoms): 11 s on 4 vCPUs (Intel Xeon).", "r²SCAN single point (12 atoms, 96 k-points, spin-polarised): 8 s on 4 vCPUs (AMD EPYC).", "r²SCAN relaxation (12 atoms, 96 k-points, 6 steps): 10 s on 4 vCPUs (AMD EPYC).", "r²SCAN relaxation (12 atoms, 360 k-points, 2 steps): 4 s on 16 vCPUs (AMD EPYC).", "r²SCAN single point with band energies, 2 runs (12 atoms, 96 k-points): 5 s (bands at 17 k-points) and 8 s (bands at 78 k-points) on 4 vCPUs (AMD EPYC).", "Together these used 3.9 vCPU-minutes."]}}